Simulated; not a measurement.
{"formula": "Bi2O2Se", "space_group": "I4/mmm", "property": "band gap's change with temperature", "method": {"name": "the non-adiabatic theory of Allen, Heine and Cardona, with r²SCAN's electrons and harmonic phonons from displaced atoms in a supercell", "program": "VASP 6.6.1, with our DFT code for the Born charges and the electronic permittivity; UPET 0.3.1 for the learned potentials; phonopy 4.13.0 to test the phonons; and our own scripts for the force constants, the longest polar waves and Fröhlich's estimate", "known_error": "In our tests on tetrahedral group IV, III–V and II–VI semiconductors, 12 slopes near 300 K were typically 12% off measurement, mostly too gentle, and 15 zero-point shifts 40% off (most against the values in Miglio et al., arXiv:2011.12765), mostly too large in size, but other crystals may err far more: in LiH the method missed nearly all of the gap's measured fall from 0 to 300 K."}, "notes": ["Each shift, and each change of the cell, is from the static crystal, whose atoms are at rest. A band edge's shift is positive upward in energy. The edges' wave vectors are the ground state's, and a real or warm crystal may order its valleys otherwise. Excitons, spin–orbit coupling and the phonons' anharmonicity are left out.", "The phonons were calculated in one supercell, of 80 atoms and with one wave vector for its electrons, and interpolated to a mesh of 20×20×20, with a correction for longer polar waves.", "A broadening of the levels by 20 meV leaves the polar phonons' part of the slope unsure by about 20%, and usually too steep.", "With Bi, spin–orbit coupling can change an edge and its shift.", "Fröhlich's binding, αħω, is what the field of the polar phonons alone would give a carrier at its band edge, and is only for comparison. Its mass is the square of the mean of √m over directions and over the edge's bands, a polar phonon's energy from the edge.", "A band edge's k is in the reciprocal vectors of the cell that is given.", "The remaining notes are on the crystal's structure and ground state.", "Without spin–orbit coupling, the gap in r²SCAN of a compound of Pb, Bi or Po can be far wider than the real one, as it is in PbTe and Bi₂Te₃.", "With spin–orbit coupling a gap in r²SCAN is usually too narrow, so it needn't be nearer the real one than the gap without."], "caution": "Some of these results are doubtful; see the notes after them.", "values": {"slope_at_300_K_meV_per_K": null, "zero_point_shift_meV": null, "shift_at_300_K_meV": null, "change_from_0_to_300_K_meV": null, "band_gap_at_300_K_in_r²SCAN_eV": null, "by_vibrations_at_a_fixed_lattice": {"slope_at_300_K_meV_per_K": 0.06, "zero_point_shift_meV": -107, "shift_at_300_K_meV": -67}, "valence_edge_at_a_fixed_lattice": {"at": "the zone-boundary point k = (0.5, 0, 0.5)", "slope_at_300_K_meV_per_K": 0.08, "zero_point_shift_meV": 73, "shift_at_300_K_meV": 78}, "conduction_edge_at_a_fixed_lattice": {"at": "Γ", "slope_at_300_K_meV_per_K": 0.14, "zero_point_shift_meV": -34, "shift_at_300_K_meV": 11}, "frohlich_coupling": {"hole": 1.9, "electron": 0.85}, "frohlich_binding_meV": {"hole": 63, "electron": 28}, "frohlich_mass_m_e": {"hole": 0.94, "electron": 0.2}, "mean_electronic_permittivity": 11.0, "mean_static_permittivity": null, "mean_polar_phonon_meV": 33, "mean_phonon_meV": 25, "rms_displacement_along_one_axis_pm": {"O": {"0 K": 5.7, "300 K": 9.0}, "Se": {"0 K": 5.0, "300 K": 12.2}, "Bi": {"0 K": 3.5, "300 K": 10.3}}}, "measured": ["Measured: electronic permittivity 13.3 (single crystal, in the basal plane, infrared reflectivity fit)."], "structure": {"cell": {"a": 3.893, "c": 12.287}, "sites": [["Bi", "4e", 0, 0, 0.3524], ["O", "4d", 0, 0.5, 0.25], ["Se", "2a", 0, 0, 0]], "relaxed_in": "r²SCAN", "starting_structure": "a calculated one from the Materials Project"}, "ground_state": {"method": "r²SCAN", "program": "our DFT code", "energy_above_hull_meV_per_atom": 0, "band_gap_eV": 0.84, "band_gap_with_spin_orbit_eV": 0.58, "magnetic_order": "none"}, "notes_on_the_results": {"notes": ["The thermal expansion is left out, since in the learned potential PET-OMAD, which relaxes the structure in place of DFT, some modes change so steeply with strain that the approximation fails by 300 K, as it does near a soft mode or in a very anharmonic crystal.", "Taken at face value it gives a mean linear coefficient of 28.0 × 10⁻⁶/K.", "Without the expansion there are no totals, and the values at a fixed lattice aren't those of a real crystal.", "Halving that mesh moves the shifts at 0 and 300 K by 30 and 17 meV, and the slope by 0.06 meV/K, so they are rough.", "In VASP's runs for the vibrations, the gap between the wave vectors of the ground state's edges is 0.84 eV before any shift.", "The gap's slope is positive here, in all or at a fixed lattice, and we haven't shown that this method gets any gap's widening right. Such a slope can hang on soft vibrations, which depend on the functional.", "The static permittivity comes out at about 410, but a soft vibration makes it too large to be sure of, so it isn't among the values."]}, "run_times": {"this_property": ["Our DFT code, r²SCAN single point (5 atoms, 147 k-points): 4 s on 4 vCPUs (AMD EPYC).", "Our DFT code, r²SCAN DFPT permittivity and Born charges with their ground state (5 atoms, 147 k-points, 1,728-point k-mesh for the field's response in a reduced basis): 4.0 min on 16 vCPUs (AMD EPYC).", "The learned potential PET-OMAD, relaxation, and quasi-harmonic phonons in supercells (5-atom unit cell): 51 s on 4 vCPUs (AMD EPYC)."]}}